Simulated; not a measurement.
{"formula": "NiMn5Br12", "space_group": "C2/m", "property": "band gap", "method": {"name": "HSE06, without phonons or spin–orbit coupling", "program": "dft", "known_error": "In our tests on 44 magnetic insulators of 3d metals, HSE06 missed the measured gap, mostly an edge of absorption, by 0.7 eV on average, and was usually too wide."}, "notes": ["Whether the gap is direct is left open, since the calculated cell is nearly 3 copies of a smaller one, whose bands it folds together.", "Excitations within a partly filled d shell can absorb light far below this gap.", "The remaining notes are on the crystal's structure and ground state.", "r²SCAN+U+rVV10 can choose the wrong magnetic order, or give one to a crystal that really has none."], "caution": "The crystal's structure or ground state is in some doubt; see the notes after the results.", "values": {"band_gap_eV": 3.24, "gap_type": null, "least_direct_gap_eV": null, "sizes_of_the_largest_moments_within_atomic_spheres_μB": {"Mn": 4.56, "Ni": 1.65}}, "structure": {"cell": {"a": 6.628, "b": 11.48, "c": 12.668, "beta": 100.04}, "sites": [["Ni", "2a", 0, 0, 0], ["Mn", "2d", 0, 0.5, 0.5], ["Mn", "4g", 0, 0.3333, 0], ["Mn", "4h", 0, 0.1669, 0.5], ["Br", "4i", 0.1262, 0, 0.3778], ["Br", "4i", 0.2802, 0, 0.8818], ["Br", "8j", 0.1992, 0.1598, 0.1182], ["Br", "8j", 0.1255, 0.3332, 0.3769]], "relaxed_in": "r²SCAN+U+rVV10 (U = 2.4 eV on Ni and 1.7 eV on Mn)", "starting_structure": "a guess, made by putting other elements into another crystal's structure, and relaxing or resizing it with learned potentials"}, "ground_state": {"method": "r²SCAN+U+rVV10", "program": "dft", "energy_above_hull_meV_per_atom": 5, "band_gap_eV": 2.31, "magnetic_order": "ferrimagnetic", "kind_of_order_is_decided_in_this_method": false}, "notes_on_the_results": {"notes": ["The remaining notes are on the crystal's structure and ground state.", "The magnetic order is undecided, since the lowest states are too close to rank with confidence."]}, "run_times": {"this_property": ["HSE06 single point with band energies (18 atoms, 24 k-points, bands at 6 k-points, spin-polarised): 57 s on 16 vCPUs (AMD EPYC)."]}}